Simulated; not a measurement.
{"film": "amorphous InGaZnO₄", "defect": "one added H", "method": "Plane-wave PAW DFT in VASP 6.6.1, with the potentials In_d, Ga_d_GW, Zn, O and H, at 450 eV, in a periodic amorphous cell of about 72 metal atoms, made self-consistent at the one k-point (¼, ¼, ¼). Each run begins with a rough one in PBEsol, which in a charged cell gives a BRMIX warning, as it starts from neutral atoms. Every run is a single point at a structure that r²SCAN relaxed in our DFT code, in a cell that a learned potential had quenched. A defect's structure is a minimum from a search about one site. It needn't be the lowest there, nor its charge the stable one. The cell has one defect for about 100 O, and a uniform background cancels any charge. Its O are matched to the perfect film's by the least movement, which also names any vacant site, and a distance from the defect is from the nearest of that site and its H. r²SCAN and LAK are meta-GGAs, and HSE06 is a screened hybrid. A shift is a core electron's binding energy, as XPS sees it, less its element's mean in the perfect cell. An initial-state shift has no hole, and is that of the depth of r²SCAN's 1s level, for the metals too. A shift with the hole comes from the cost in total energy of taking an electron from one atom's O 1s, In 3d, Ga 2p or Zn 2p shell and out of the cell, while the valence electrons relax, without spin, and the atoms and the other core electrons are held. That cost less the 1s level's depth is set against its mean over eight O, or two atoms of that metal, drawn at random from the perfect cell, and the difference is added to the initial-state shift. A defect's cell is aligned with the perfect one on the levels of the half of the atoms that lie furthest from the defect. The atoms described are any hydroxyl's O, the nearest metal to any H on metal and, where electrons are trapped, the nearby metal or pair of metals whose spheres gain most s electrons in r²SCAN. Beside an H, those must also match the metals that hold the electrons in our DFT code. If that leaves no O or no metal, the most changed one is added, which is that within 4 Å whose 1s level the defect moves most, up or down. In, Ga and Zn count as bonded to O within 2.65, 2.35 and 2.5 Å, and to H within 2.45, 2.2 and 2.25, and H to O within 1.3.", "film's_making": "The film is modelled by 8 cubic, periodic and stoichiometric cells of 168 atoms, with no surface and no hydrogen of their own. A learned potential cooled each from a melt, at 10 K/ps from 1,900 to 700 K, at no pressure. r²SCAN relaxed the cells to zero pressure, though a cube keeps a shear stress of about 1 GPa, and aged them: it put a vacancy (neutral, and +2) or a proton at each O, or a hydride beside each metal atom, relaxed, undid that and relaxed again, and kept any form that was over 0.04 eV lower with no O–O or metal–metal bond. A wider search can still find lower ones. A sputtered or ALD film isn't made so, and its structure may differ.", "known_errors": "An initial-state shift can have the wrong sign beside a defect: in our first 450 or so defects, r²SCAN's hole added 0.4 to 1.0 eV at a hydroxyl, and took 0.3 to 1.0 eV from a metal with trapped electrons, 0.2 ± 0.1 from a hydride's metal and 0.1 ± 0.2 from an O beside a vacancy. Beside a charged defect that was alone, with no free carriers, the shifts would be roughly 0.2 eV higher for each positive charge and lower for each negative one, which can be 100% of them, and that isn't added. The few drawn atoms leave the zero of the shifts with a hole unsure by about 0.04 eV, or 8% of a shift of 0.5 eV. In five defects' cells, a cutoff of 600 eV or four k-points moved r²SCAN's shifts by at most 0.01 eV, or 2% of their mean size. Between gases, such shifts were within about 5% of those of PySCF with all electrons, though each metal had only two or three gases. No larger cell was tried, and no second code has repeated a film.", "lab_check": "Against hydroxyls' measured O 1s shifts in eight crystalline hydroxides and oxyhydroxides, r²SCAN's were 14% (0.16 eV) off on average, mostly too small, which passes our bar of 25%. LAK's and HSE06's were 12% off. In amorphous InGaZnO₄, ZnGa₂O₄ and ZnAl₂O₄, seven separations of O 1s from a metal's line, less the same in that metal's own oxide, were 92% (0.23 eV) off in r²SCAN, which misses that bar, though the sources themselves scatter by 0.1 to 0.3 eV. The shifts of metal–metal bonds in GaSe and InSe had the right sign and were 33% too small, but are too few for a test. No shift at a vacancy or a hydride was checked.", "series": "XPS shifts: added H atoms in amorphous InGaZnO₄", "cell": {"name": "cell 5, site 159", "atoms_with_no_defect": "In24 Ga24 Zn24 O96", "side_Å": 12.84, "film's_density_g/cm³": 5.84}, "charge": "−1", "hydrogen_is": "H on metal", "atoms_within_4_Å_of_the_defect_or_described_below,_by_their_numbers_in_this_cell,_xyz_in_Å": "H 168: 0.00 0.00 0.00; In 3: 1.61 -0.64 -0.67; In 18: -0.64 -1.62 1.32; O 158: -2.25 0.65 0.76; O 161: 1.22 -0.66 2.09; O 145: 0.41 -2.45 -0.36; Ga 43: -2.45 -0.33 -0.77; O 159: 0.47 2.43 0.79; Ga 46: 1.03 1.20 2.08; O 157: -1.41 0.13 -2.25; Zn 48: -1.41 2.36 0.28; O 111: 2.66 1.02 0.15; O 96: -2.26 -2.08 -0.12; O 116: 1.53 -0.18 -2.74; Ga 38: 1.98 2.76 -0.25; Ga 40: -0.12 -0.62 -3.42; O 163: -1.99 -1.04 2.91; Zn 51: -1.00 -3.24 -1.44; O 109: 3.03 -2.14 -0.54; O 151: -0.08 1.40 3.54; O 128: -2.57 2.56 -1.32; Ga 35: -1.99 1.81 -2.90", "about_this_form": ["This form came from a search for H on metal, which usually isn't the lowest at this charge: in r²SCAN a hydroxyl beside a metal–metal bond is often lower."], "atoms": [{"line": "O 1s of atom 109", "is": "the most changed O within 4 Å", "neighbours_(and_how_many_O_each_metal_has)": "Ga at 1.81 Å (4 O), In at 2.06 Å (4 O), In at 2.15 Å (6 O)", "from_the_defect_Å": 3.75, "in_the_perfect_film": "Ga at 1.83 Å (4 O), In at 2.03 Å (4 O), In at 2.06 Å (5 O)", "moved_from_there_Å": 0.36, "initial-state_shift_in_r²SCAN_eV": -0.29, "of_which_the_change_from_the_perfect_film_eV": -0.41, "shift_with_the_hole_eV": {"r²SCAN": -0.27, "LAK": -0.27, "HSE06": -0.25}}, {"line": "In 3d of atom 3", "is": "the nearest metal to an H on metal", "neighbours": "O at 2.06, 2.12, 2.13 and 2.19 Å; H at 1.86 Å; nearest metal In at 3.16 Å", "from_the_defect_Å": 1.86, "in_the_perfect_film": "O at 2.03, 2.04, 2.04 and 2.09 Å; nearest metal Ga at 3.24 Å", "moved_from_there_Å": 0.2, "initial-state_shift_in_r²SCAN_eV": -0.12, "of_which_the_change_from_the_perfect_film_eV": -0.21, "shift_with_the_hole_eV": {"r²SCAN": -0.27, "LAK": -0.3, "HSE06": -0.28}}], "other_atoms_within_4_Å": {"columns": "the atom (and its neighbours), its distance from the defect in Å, its initial-state shift in r²SCAN, and the change in that from the perfect film, in eV", "rows": ["In 18 (5 O and 1 H, was 6 O) 2.19 0.16 0.14", "O 158 (InGaZn, was In2GaZn) 2.47 -0.17 -0.34", "O 161 (In2Ga) 2.50 0.43 -0.14", "O 145 (In3Zn, was In2Zn) 2.51 -0.57 -0.35", "Ga 43 (4 O) 2.59 0.33 -0.06", "O 159 (Ga2Zn) 2.59 0.34 -0.13", "Ga 46 (4 O) 2.61 0.37 0.06", "O 157 (Ga3) 2.65 0.55 0.09", "Zn 48 (4 O) 2.76 0.05 0.00", "O 111 (In2Ga) 2.85 0.04 -0.13", "O 96 (InGa2Zn) 3.07 0.63 0.27", "O 116 (In2Ga) 3.14 0.18 -0.07", "Ga 38 (4 O) 3.40 0.08 -0.01", "Ga 40 (4 O) 3.48 0.14 0.01", "O 163 (In3Zn) 3.68 -0.15 -0.07", "Zn 51 (5 O) 3.68 -0.23 0.05", "O 151 (Ga2Zn) 3.81 -0.01 -0.14", "O 128 (InGaZn) 3.86 -0.11 -0.04", "Ga 35 (4 O) 3.96 -0.24 0.06"]}, "initial-state_shifts_in_r²SCAN_of_the_cell's_96_O": {"mean_change_from_the_perfect_film_of_the_12_within_4_Å_eV": -0.12, "greatest_eV": {"here": 0.63, "at_the_same_sites_in_the_perfect_film": 0.68}, "number_over_+0.8_eV": {"here": 0, "at_the_same_sites_in_the_perfect_film": 0}}, "rough_addition_to_the_shifts_beside_the_defect_if_it_were_alone,_with_no_background_or_free_carriers,_as_a_point_charge_in_the_film's_calculated_static_permittivity_eV": -0.2, "mean_seconds_for_one_hole_on_16_vCPUs,_with_the_last_two_starting_from_r²SCAN's_orbitals": {"the start in PBEsol": 234, "r²SCAN": 432, "LAK": 450, "HSE06": 2484}, "run_times": ["r²SCAN ground state, with core levels and field gradients, in VASP, 2 runs (168 to 169 atoms): 502 to 882 s each on 16 vCPUs (AMD EPYC).", "single points with a core hole in r²SCAN, then LAK, then HSE06, in VASP, 2 runs (169 atoms): 3,447 to 3,755 s each on 16 vCPUs (AMD EPYC, Intel Xeon).", "LAK ground state, with core levels and field gradients, in VASP (169 atoms): 1,595 s on 16 vCPUs (AMD EPYC).", "HSE06 ground state, with core levels and field gradients, in VASP (169 atoms): 3,877 s on 16 vCPUs (Intel Xeon)."]}